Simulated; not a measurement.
{"formula": "KAsS3", "space_group": "P2_1", "property": "relaxed structure and formation energy", "method": {"name": "r²SCAN+rVV10", "program": "dft"}, "notes": ["A learned potential took the relaxation's first steps, and DFT finished it. No distortion of lower symmetry was looked for, except any that an order of spins or orbitals brings, so the crystal may be unstable against one.", "The hull is built from a list of measured and predicted phases of these elements, in the same method. Most of those were relaxed by a learned potential and then loosely by DFT, which in a few left the potential's cell as it was.", "A label such as S1 counts that element's sites, in the structure's order.", "The formation energy is relative to bcc K, grey As and orthorhombic S₈.", "The gap in r²SCAN+rVV10 is typically 20 to 30% too narrow, by our tests."], "values": {"formation_energy_eV_per_atom": -0.628, "energy_above_hull_meV_per_atom": 0, "cohesive_energy_eV_per_atom": 3.27, "band_gap_eV": 2.06, "gap_is_direct": true, "least_direct_gap_eV": 2.06, "density_g_per_cm3": 2.69, "volume_Å3_per_atom": 25.99, "magnetic_order": "none", "dimensions_of_bonding": 3, "is_polar": true, "nearest_neighbours_Å": {"S–S": 2.04, "As–S": 2.14, "K–S": 3.27}, "neighbours": {"K": "8 S at 3.27 to 3.77 Å and 2 As at 3.59 and 3.92 Å [1 more S at 4.04 Å]", "As": "3 S (1 at 2.14, 1 at 2.34 and 1 at 2.37 Å) and 2 K at 3.59 and 3.92 Å", "S1": "1 S at 2.04 Å, 1 As at 2.34 Å (S–S–As 99°) and 2 K at 3.27 and 3.35 Å", "S2": "1 S at 2.04 Å, 1 As at 2.37 Å (S–S–As 109°) and 2 K at 3.45 and 3.77 Å", "S3": "1 As at 2.14 Å and 4 K at 3.33 to 3.39 Å"}, "lowest_mixture_of_other_formulas": [{"formula": "KAsS2", "space_group": "Cc", "share_of_atoms": 0.8, "formation_energy_eV_per_atom": -0.784, "structure_is_by_analogy": true}, {"formula": "S", "share_of_atoms": 0.2}], "energy_above_that_mixture_meV_per_atom": -1}, "structure": {"cell": {"a": 4.606, "b": 7.442, "c": 7.674, "beta": 98.87}, "sites": [["K", "2a", 0.0523, 0, 0.1839], ["As", "2a", 0.2751, 1.0218, 0.7556], ["S", "2a", 0.0974, 0.3729, 0.4314], ["S", "2a", 0.4102, 0.5684, 0.4565], ["S", "2a", 0.4836, 0.8117, 0.9199]], "relaxed_in": "r²SCAN+rVV10", "before_relaxation": {"source": "a calculated one from the Alexandria database", "space_group": "P2_1", "cell": {"a": 4.682, "b": 7.942, "c": 7.832, "beta": 100.6}, "sites": [["K", "2a", 0.0541, 0, 0.1807], ["As", "2a", 0.287, 0.9967, 0.7558], ["S", "2a", 0.0957, 0.3566, 0.4331], ["S", "2a", 0.4047, 0.5403, 0.4525], ["S", "2a", 0.495, 0.8001, 0.9256]]}}, "notes_on_the_results": {"notes": ["Another structure of this formula, one built by analogy with a form of KPS₃, in space group Immm, lies 67 meV per atom above the crystal.", "No moments survive from a start with parallel spins.", "The band gap is direct, at the zone-boundary point k = (0.5, 0, 0). The valence bands are as high at a point near k = (0.37, 0, 0.37), to within 0.01 eV. Here k is in the reciprocal axes of the conventional cell."], "on_the_method": {"known_error": "On compounds with a large volume per atom in our tests, it missed measured formation enthalpies by 0.06 eV per atom and volumes by 1.7% on average. Its competing phases and elements may have used any of our builds. Put on one zero, their energies agreed within 0.13 meV per atom in nine of ten, but about one magnetic run in fifty ended in another state."}}, "run_times": {"relaxation_and_ground_state": ["The learned potential PET-MAD, first guess at the structure, which DFT may not use (10 atoms): 13 s on 4 vCPUs (AMD EPYC).", "r²SCAN+rVV10 single point, 2 runs (10 atoms): 12 s (45 k-points, spin-polarised) and 12 s (144 k-points) on 4 vCPUs (AMD EPYC).", "r²SCAN+rVV10 relaxation (10 atoms, 45 k-points, 8 steps): 12 s on 16 vCPUs (Intel Xeon).", "r²SCAN+rVV10 single point with band energies, 2 runs (10 atoms, 45 k-points): 10 s (bands at 105 k-points) and 10 s (bands at 66 k-points) on 16 vCPUs (Intel Xeon).", "r²SCAN+rVV10 single point with band energies (10 atoms, 45 k-points, bands at 10 k-points): 14 s on 4 vCPUs (Intel Xeon).", "Together these used 12 vCPU-minutes."]}}